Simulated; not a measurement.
{"formula": "Y3Co7Ni2", "space_group": "R-3m", "property": "Bader charges", "method": {"name": "r²SCAN, with Bader's analysis of the density", "program": "our DFT code", "known_error": "In our tests on over 100 crystals, our DFT code's and VASP's mean charges of an element differed by 0.01 e in the median, and by about 0.3 e at most, in perchlorates, where our DFT code's match a calculation with all the electrons."}, "notes": ["Sites are numbered by element in the order of the structure's list, and are given only where an element's atoms differ by 0.05 e or more.", "A Bader charge is not an oxidation state: in a salt it's usually smaller, and in an alloy it also counts how the atoms share the space.", "Our own script averages the atoms' charges, and gives any maximum of the density on a bond between two like atoms of a non-metal or metalloid to those atoms.", "Electrons between the atoms, as in an electride, count as an atom's unless the density has a maximum there.", "The remaining notes are on the crystal's structure and ground state.", "r²SCAN puts the magnetic metals Cr, Fe and Co too low in energy beside many of their compounds, so one that has been made can seem unstable, most of all where that element is among its competing phases.", "r²SCAN can give a metal moments that are too large, or that the real one lacks, and can choose the wrong order."], "caution": "The crystal's structure or ground state is in some doubt; see the notes after the results.", "structure": {"cell": {"a": 4.929, "c": 24.78}, "sites": [["Y", "3a", 0, 0, 0], ["Y", "6c", 0, 0, 0.14], ["Co", "3b", 0, 0, 0.5], ["Co", "18h", 0.1692, 0.8308, 0.2524], ["Ni", "6c", 0, 0, 0.3316]], "relaxed_in": "r²SCAN", "starting_structure": "a calculated one from the Open Quantum Materials Database"}, "values": {"mean_charges_e": {"Y": 1.55, "Co": -0.52, "Ni": -0.49}, "charges_of_unlike_sites_e": {"Y1": 1.68, "Y2": 1.48, "Co1": -0.68, "Co2": -0.5}, "mean_basin_volumes_Å3": {"Y": 14.3, "Co": 14.8, "Ni": 13.6}}, "ground_state": {"method": "r²SCAN", "program": "our DFT code", "energy_above_hull_meV_per_atom": 53, "magnetic_order": "ferromagnetic", "kind_of_order_is_decided_in_this_method": false}, "notes_on_the_results": {"notes": ["The remaining notes are on the crystal's structure and ground state.", "The magnetic order is undecided, since the lowest states are too close to rank with confidence."]}, "run_times": {"this_property": ["Our DFT code, r²SCAN single point with Bader charges (12 atoms, 512 k-points, spin-polarised): 43 s on 16 vCPUs (AMD EPYC)."]}}